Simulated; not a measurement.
{"guest": "F", "face": "tetragonal MoSi₂(112)", "about": "F in place of Si, from the face inwards. That bears on whether it gathers at the face of a growing film of MoSi2, or is buried in it. The face was cut from the crystal with a = 3.22, c = 7.87 Å, with Si outermost. Its outer atoms shift off their symmetric places, in patterns that lie within 0.02 eV a cell of one another.", "method": "Plane-wave PAW DFT in VASP 6.6.1, with its usual datasets at 450 eV. rev-vdW-DF2 made the structures, from the proposals of the learned potential PET-MAD. RPBE, BEEF-vdW and r²SCAN+rVV10 are single points on those, with all lengths scaled to each one's own lattice. The face is an ideal one, in a small cell with no other defect, and energies are electronic unless they say otherwise. The slab is Mo20Si48, 10.3 Å thick with its lowest 20 atoms held, in a cell of 0.83 nm² by 24 Å. Its k-mesh is 3×2 shifted for structures and 4×4 shifted for energies, which are extrapolated from a Gaussian smearing of 0.2 eV, and have a dipole correction. The slab's runs have no spin, and each state was tested for a magnet from one start in rev-vdW-DF2. As the clean slab relaxed, an atom moved by 0.34 Å from the ideal cut. Against rev-vdW-DF2's, lengths are +0.5% in RPBE, +0.0% in BEEF-vdW, -0.5% in r²SCAN+rVV10. The guest is counted from HF less ½ H2, in the gas, and the atom that it replaces from solid Si, which needn't be in equilibrium with this compound.", "search": "One Si atom was replaced in each of 4 of its planes. At each site, PET-MAD relaxed 32 starts up to 1.5 Å off the site, and DFT the lowest one or two that stayed within 2.4 Å of it and left the other atoms on theirs. Any structure in which whole planes of the film had slid was set aside, even if lower, since these values are for the unfaulted film. The guest may be lower between the atoms, on top of the face, or where a neighbour has filled the site, none of which is sought here, and nor is any barrier.", "known_errors": ["Our check against measurements, mostly quoted ones, had only lone atoms in pure metals, with no halogen and only two on a lattice site. It added the interstitials' zero-point energies. For the deepest H's energy against the enthalpy of solution in the bulk, in 14 cases (H), rev-vdW-DF2 was off by a mean 0.11 eV (24% of their mean size), and by 21% in the changes between them, which met our mark. The first figure is 42% in RPBE, 52% in BEEF-vdW and 23% in r²SCAN+rVV10. For the face's state against the deepest, beside the enthalpy of segregation, in 15 cases (C, S, Si and H), rev-vdW-DF2 was off by a mean 0.29 eV (23% of their mean size), and by 56% in the changes between them, which missed our mark. The first figure is 25% in RPBE, 25% in BEEF-vdW and 30% in r²SCAN+rVV10. Those on a lattice site were off by 0.70 eV (50%) and 0.75 eV (79%), against measurements that we had marked beforehand as weak.", "In random samples, the differences between a case's states and tops moved by a mean 0.01 eV (1% of their mean size) and at most 0.10 eV, in 174 cases, with two more k-points each way in rev-vdW-DF2. Lone atoms' formation energies then moved by a mean 0.01 eV (1% of their mean size) and at most 0.14 eV, in 171 cases. The Bader charges' grid wasn't tested.", "Our DFT code, a second code with its own datasets, differed on the energies between states and tops by a mean 0.02 eV (1% of their mean size) and at most 0.14 eV, in 122 cases, and in r²SCAN+rVV10 by a mean 0.02 eV (1% of their mean size) and at most 0.15 eV, in 122 cases. It didn't repeat the formation energies.", "On lattice sites, a larger slab moved those differences in rev-vdW-DF2 by a mean 0.11 eV (13% of their mean size) and at most 0.53 eV, in 18 cases, and the formation energies by a mean 0.09 eV (5% of their mean size) and at most 0.59 eV, in 20 cases.", "Between the atoms, a larger slab moved those differences in rev-vdW-DF2 by a mean 0.08 eV (4% of their mean size) and at most 0.37 eV, in 9 cases, and the formation energies by a mean 0.05 eV (4% of their mean size) and at most 0.20 eV, in 9 cases.", "With three times the starts, on the same potential, 1 of 119 states and 1 of 15 tops were new or over 0.05 eV lower."], "sites": [{"site_under_the_outermost_atoms_Å": 0.0, "the_guest_lies": "beside or over the vacancy, rather than in it", "formation_energy_eV": {"rev-vdW-DF2": -0.12, "RPBE": 0.03, "BEEF-vdW": -0.16, "r²SCAN+rVV10": -0.22, "range": "0.25 eV, 189% of their mean size", "signs": "too near zero to tell"}, "energy_over_that_at_4.4_Å_eV": {"rev-vdW-DF2": -3.47, "RPBE": -3.73, "BEEF-vdW": -3.71, "r²SCAN+rVV10": -3.69, "range": "0.26 eV, 7% of their mean size", "signs": "agree"}, "in_rev-vdW-DF2": {"move_off_the_site_Å": 2.11, "height_over_the_clean_face's_outermost_atoms_Å": 0.86, "nearest_neighbours_Å": {"Si": [1.66]}, "bader_charge_e": -0.87, "largest_move_of_a_film_atom_Å": 0.27, "it_and_its_neighbours_Å": "F 0.00 0.00 0.86; Si -0.11 1.14 -0.35"}}, {"site_under_the_outermost_atoms_Å": 0.5, "the_guest_lies": "beside or over the vacancy, rather than in it", "formation_energy_eV": {"rev-vdW-DF2": -0.09, "RPBE": 0.08, "BEEF-vdW": -0.15, "r²SCAN+rVV10": -0.24, "range": "0.32 eV, 229% of their mean size", "signs": "differ"}, "energy_over_that_at_4.4_Å_eV": {"rev-vdW-DF2": -3.44, "RPBE": -3.69, "BEEF-vdW": -3.7, "r²SCAN+rVV10": -3.71, "range": "0.27 eV, 7% of their mean size", "signs": "agree"}, "in_rev-vdW-DF2": {"move_off_the_site_Å": 1.96, "height_over_the_clean_face's_outermost_atoms_Å": 0.77, "nearest_neighbours_Å": {"Si": [1.71]}, "bader_charge_e": -0.85, "largest_move_of_a_film_atom_Å": 0.2, "it_and_its_neighbours_Å": "F 0.00 0.00 0.77; Si -1.12 -1.04 0.02"}}, {"site_under_the_outermost_atoms_Å": 2.5, "the_guest_lies": "in the site", "formation_energy_eV": {"rev-vdW-DF2": 3.08, "RPBE": 3.59, "BEEF-vdW": 3.37, "r²SCAN+rVV10": 3.27, "range": "0.51 eV, 15% of their mean size", "signs": "agree"}, "energy_over_that_at_4.4_Å_eV": {"rev-vdW-DF2": -0.27, "RPBE": -0.17, "BEEF-vdW": -0.18, "r²SCAN+rVV10": -0.2, "range": "0.10 eV, 49% of their mean size", "signs": "agree"}, "in_rev-vdW-DF2": {"move_off_the_site_Å": 0.55, "height_over_the_clean_face's_outermost_atoms_Å": -2.87, "nearest_neighbours_Å": {"Mo": [2.15, 2.19], "Si": [2.45, 2.5, 2.56]}, "bader_charge_e": -0.76, "largest_move_of_a_film_atom_Å": 0.52, "it_and_its_neighbours_Å": "F 0.00 0.00 -2.87; Mo -0.39 0.08 -4.97; Mo 1.83 1.19 -3.09; Si -0.39 -2.27 -3.69; Si -0.44 -0.04 -0.40; Si -0.46 2.39 -3.68"}}, {"site_under_the_outermost_atoms_Å": 4.4, "the_guest_lies": "in the site", "formation_energy_eV": {"rev-vdW-DF2": 3.34, "RPBE": 3.76, "BEEF-vdW": 3.55, "r²SCAN+rVV10": 3.47, "range": "0.42 eV, 12% of their mean size", "signs": "agree"}, "in_rev-vdW-DF2": {"move_off_the_site_Å": 0.51, "height_over_the_clean_face's_outermost_atoms_Å": -4.11, "nearest_neighbours_Å": {"Mo": [2.15], "Si": [2.48, 2.48, 2.48]}, "bader_charge_e": -0.77, "largest_move_of_a_film_atom_Å": 0.23, "it_and_its_neighbours_Å": "F 0.00 0.00 -4.11; Mo -0.01 -1.87 -3.05; Si 2.33 -0.72 -3.70; Si -2.34 -0.71 -3.70; Si 0.00 -1.87 -5.75"}}], "doubts": ["Some of these results are doubtful; see the notes after them."], "notes_on_the_results": {"doubts": ["The state at 0.5 Å isn't the lowest that was found. A structure with one of the film's atoms moved by over 1.5 Å lies 0.60 eV lower, in rev-vdW-DF2 on the structures' mesh, and such structures weren't sought for themselves."]}, "run_times": ["rev-vdW-DF2 single points on a crystal at several volumes in VASP, 2 runs (2 to 3 atoms): 395 to 444 s each on 16 vCPUs (AMD EPYC).", "RPBE single points on a crystal at several volumes in VASP, 2 runs (2 to 3 atoms): 23 to 72 s each on 16 vCPUs (AMD EPYC).", "BEEF-vdW single points on a crystal at several volumes in VASP, 2 runs (2 to 3 atoms): 395 to 454 s each on 16 vCPUs (AMD EPYC).", "r²SCAN+rVV10 single points on a crystal at several volumes in VASP, 2 runs (2 to 3 atoms): 367 to 568 s each on 16 vCPUs (AMD EPYC).", "a search with the learned potential PET-MAD, 5 runs (68 atoms): 81 to 152 s each on 16 vCPUs (AMD EPYC).", "rev-vdW-DF2 relaxation of a slab in VASP, with the learned potential PET-MAD choosing the steps, 11 runs (68 atoms): 604 to 2,100 s each on 16 vCPUs (AMD EPYC, Intel Xeon).", "rev-vdW-DF2 single point on a slab in VASP, with Bader's charges by critic2, 6 runs (68 atoms): 516 to 847 s each on 16 vCPUs (AMD EPYC, Intel Xeon).", "RPBE, BEEF-vdW and r²SCAN+rVV10 single points on a slab in VASP, 5 runs (68 atoms): 2,348 to 4,292 s each on 16 vCPUs (AMD EPYC, Intel Xeon).", "rev-vdW-DF2 test for spin in VASP, 5 runs (68 atoms): 686 to 1,225 s each on 16 vCPUs (AMD EPYC, Intel Xeon).", "rev-vdW-DF2 relaxation of a molecule, and its single points in four functionals, in VASP, 2 runs (2 atoms): 132 to 278 s each on 16 vCPUs (AMD EPYC, Intel Xeon)."]}